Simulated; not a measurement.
{"formula": "EuRu4Sb12", "space_group": "Im-3", "property": "the elastic constants, and the bulk, shear and Young's moduli, in a hybrid", "method": {"name": "small strains in a hybrid, starting from the crystal as relaxed in r²SCAN0", "program": "dft", "run_in": "r²SCAN0", "in_general": "The crystal is strained slightly along each independent direction, in the hybrid that relaxed it and its own magnetic order. Each cell's atoms are relaxed on a coarse k-mesh, and r²SCAN's change of stress on a fine one corrects for that, except in a magnetic or correlated insulator, or where a strain nearly closes r²SCAN's gap. The moduli are Hill's means at 0 K. The DFT code relaxes the crystal and each strained cell's atoms, and gives the stresses. Our own scripts combine them and fit the constants.", "caveats": ["Those differ slightly, which adds to the error of any difference between the runs, and can by itself fail a check."]}, "caution": "Some of these results are doubtful; see the notes after them.", "values": {"bulk_modulus_in_GPa": 114, "shear_modulus_in_GPa": 67, "Young's_modulus_in_GPa": 167}, "structure": {"cell": {"a": 9.257}, "sites": [["Eu", "2a", 0, 0, 0], ["Ru", "8c", 0.25, 0.25, 0.25], ["Sb", "24g", 0, 0.1584, 0.3441]], "relaxed_in": "r²SCAN0", "starting_structure": "a calculated one from the Materials Project"}, "notes_on_the_results": {"notes": ["The DFT code strained the relaxed crystal in r²SCAN0. Its largest moment is 6.99 μB. Its stresses are corrected for a coarse k-mesh by runs of r²SCAN. r²SCAN has next to no gap there, so a second coarse mesh checks that correction. With unscreened exchange a metal's shear constants may be further off.", "Elastic constants in GPa (atoms relaxed under strains of about 2%): C₁₁ = 228, C₁₂ = 56.8, C₄₄ = 56.6.", "A polycrystal, by Hill's mean: bulk modulus 114 GPa, shear modulus 66.8 GPa, Young's modulus 167 GPa, Poisson's ratio 0.25.", "With 27 k-points on the coarse mesh in place of 8, the bulk and shear moduli are 110 and 56.4 GPa, and single strains' stiffnesses move by up to 21%.", "Held at r²SCAN0's lattice and not its own, and with its atoms relaxed, r²SCAN gives a bulk modulus of 115 GPa and a shear modulus of 54.6 GPa."], "on_the_method": {"caveats": ["The DFT code strained the relaxed crystal in r²SCAN0. Its largest moment is 6.99 μB. Its stresses are corrected for a coarse k-mesh by runs of r²SCAN.", "r²SCAN has next to no gap there, so a second coarse mesh checks that correction. With unscreened exchange a metal's shear constants may be further off.", "With 27 k-points on the coarse mesh in place of 8, the bulk and shear moduli are 110 and 56.4 GPa, and single strains' stiffnesses move by up to 21%."]}}, "run_times": {"this_calculation": ["r²SCAN relaxation in a fixed cell for the elastic constants, 3 runs (17 atoms, 7×7×7 k-mesh, spin-polarised): from 3.8 min (4 steps) to 6.2 min (5 steps) on 16 vCPUs, summing to 15 min.", "r²SCAN0 relaxation in a fixed cell for the elastic constants, 3 runs (17 atoms, 2×2×2 k-mesh, spin-polarised): from 2.8 min to 12 min (both of those: 3 steps) on 16 vCPUs, summing to 21 min.", "r²SCAN single point for the elastic constants, 5 runs (17 atoms, spin-polarised): from 9 s (2×2×2 k-mesh) to 29 s (3×3×3 k-mesh) on 4 vCPUs, summing to 92 s.", "r²SCAN single point for the elastic constants, 3 runs (17 atoms, 7×7×7 k-mesh, spin-polarised): 43 s to 4.6 min each on 16 vCPUs, summing to 8.9 min.", "r²SCAN0 single point for the elastic constants (17 atoms, 3×3×3 k-mesh, spin-polarised): 6.1 min on 32 vCPUs (AMD EPYC).", "r²SCAN0 single point for the elastic constants (17 atoms, 3×3×3 k-mesh, spin-polarised): 6.0 min on 16 vCPUs (AMD EPYC).", "Together these used 17 vCPU-hours."]}}